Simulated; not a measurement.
{"formula": "Sr3LaRh8", "space_group": "R3m", "property": "orbital make-up of the electronic states", "method": {"name": "r²SCAN, with Löwdin's projections of the states", "program": "our DFT code", "known_error": "In our tests on 61 crystals, our DFT code and VASP agreed within 0.05 eV on a centre and 1 point on a share nine times in ten, but another choice of orbitals often changes a share by 10 to 60% of itself, and typically moves a centre by 0.1 eV, or by 0.3 for an early metal's d and 0.7 for a metal's p."}, "notes": ["Our DFT code projects the states on free atoms' orbitals, made orthogonal by Löwdin's method, and our own script averages over energy, so counts and shares are approximate.", "A shell's centre is the mean energy of the middle 80% of its filled states, over all its element's atoms, and its marks are the means around their 10% and 90% points. Its count includes its share of the bonds, so a formally empty shell has one too.", "Energies are from the Fermi level, and states are counted down to −12 eV, or −17 for La 5d. A shell may have gaps between its marks, so its centre is a mean and needn't be a level. Weight in a distant band can pull a mark far out, and the centre too.", "Densities of states are of both spins, and are converged to about 5%, except beside narrow peaks and in dips. Those at the Fermi level are averaged over about 0.1 eV, so beside a steep edge they take in its tail.", "The rest of the states lies in shells that aren't named, such as most elements' outer s, or in no orbital, as between the atoms. Most metals' empty p shells aren't projected on, so their neighbours' counts and shares take in part of that weight.", "The empty d shell of Sr is projected on for the shares, and not for the counts.", "The d shells of Sr and La are wide enough to take in part of the neighbours' states, so their weight in the filled states and at the Fermi level can be too high.", "The f shell of La is empty in the free atom, so its count is mixed in from other states, and its weight in the filled states and at the Fermi level depends much on the projection."], "values": {"filled_shells": {"La 5d": {"electrons_per_atom": 2.3, "centre_eV": -2.28, "lower_mark_eV": -3.8, "upper_mark_eV": -0.8}, "La 4f": {"electrons_per_atom": 0.2, "centre_eV": -1.5, "lower_mark_eV": -3.2, "upper_mark_eV": -0.4}, "Rh 4d": {"electrons_per_atom": 8.4, "centre_eV": -1.98, "lower_mark_eV": -3.6, "upper_mark_eV": -0.4}}, "states_at_the_fermi_level_per_eV_per_atom": 0.99, "mean_states_per_eV_per_atom_in_ranges_from_the_fermi_level": {"−1.5 to 0 eV": 1.63, "−0.3 to 0 eV": 1.19, "0 to 0.3 eV": 0.61, "0 to 1.5 eV": 0.55}, "shares_at_the_fermi_level_percent": {"Rh 4d": 89, "Sr 4d": 4, "La 5d": 2, "the rest": 5}, "states_at_the_fermi_level_per_eV_per_atom_of_its_element": {"Sr 4d": 0.15, "La 5d": 0.21, "La 4f": 0.052, "Rh 4d": 1.31}}, "structure": {"cell": {"a": 5.438, "c": 26.561}, "sites": [["Sr", "3a", 0, 0, 0], ["Sr", "3a", 0, 0, 0.1241], ["Sr", "3a", 0, 0, 0.4971], ["La", "3a", 0, 0, 0.6234], ["Rh", "3a", 0, 0, 0.3111], ["Rh", "3a", 0, 0, 0.8111], ["Rh", "9b", 0.1661, 0.8339, 0.8953], ["Rh", "9b", 0.1675, 0.8325, 0.3935]], "relaxed_in": "r²SCAN", "starting_structure": "a calculated one from the Alexandria database"}, "ground_state": {"method": "r²SCAN", "program": "our DFT code", "energy_above_hull_meV_per_atom": 2, "magnetic_order": "none"}, "notes_on_the_results": {"notes": ["Within 1.5 eV of the Fermi level the density of states, per eV and atom and averaged over about 0.1 eV, is highest (3.02) at −0.60 eV. It stays above half of that from −0.93 to −0.43 eV. Within 1.5 eV of the Fermi level it is lowest (0.38) at +0.90 eV."]}, "run_times": {"this_property": ["Our DFT code, r²SCAN single point with density of states, 2 runs (12 atoms, 8×8×8 k-mesh, 14×14×14 k-mesh for the density of states): 80 to 95 s each on 16 vCPUs (AMD EPYC).", "Of these, the runs added for the analysis of the shells (methods run: r²SCAN) used 21 vCPU-minutes.", "Of these, the runs added for the analysis of the Fermi level (methods run: r²SCAN) used 25 vCPU-minutes.", "A calculation may also rest on runs that weren't added for it."]}}